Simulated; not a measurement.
{"formula": "SrCrReO6", "space_group": "P312", "property": "refractive index and optical absorption", "method": {"name": "r²SCAN+U by independent particles, moved to HSE06's gap, without excitons, local fields, phonons or spin–orbit coupling", "program": "dft", "known_error": "We have no test on magnets, and in our tests on 54 other crystals with direct gaps over 1.2 eV, it missed the refractive index measured below the gap by 3% on average."}, "notes": ["In a magnet one shift for all transitions is crude, and those within an ion's own shell, which colour many such crystals, are missing. If p, d or f levels of Re form a band edge, spin–orbit coupling mixes them, which can brighten a weak or forbidden transition, though not one that parity forbids, and can shrink the spread between polarisations.", "Spin–orbit coupling, which is left out, narrows the band gap by an estimated 0.06 eV, and may move the onsets by as much.", "The onsets share the error of HSE06's gap. In our tests on 44 magnetic insulators of 3d metals, HSE06 missed the measured gap, mostly an edge of absorption, by 0.7 eV on average, and was usually too wide.", "The remaining notes are on the crystal's structure and ground state.", "In our tests on oxides, the gap in r²SCAN with a U missed measured ones by 0.5 eV on average, and was about as often too wide as too narrow.", "r²SCAN+U can choose the wrong magnetic order, or give one to a crystal that really has none."], "caution": "Some of these results are doubtful; see the notes after them.", "structure": {"cell": {"a": 5.142, "c": 5.306}, "sites": [["Sr", "1a", 0, 0, 0], ["Cr", "1d", "1/3", "2/3", 0.5], ["Re", "1f", "2/3", "1/3", 0.5], ["O", "6l", 0.3885, 0.0136, 0.6996]], "relaxed_in": "r²SCAN+U (U = 1 eV on Cr)", "starting_structure": "a calculated one from the Open Quantum Materials Database"}, "values": {"refractive_index_at_long_wavelengths": 2.23, "electronic_permittivity": 4.95, "refractive_index_at_589_nm": 2.39, "refractive_index_at_589_nm_by_polarisation": {"across c": 2.49, "along c": 2.2}, "birefringence_at_long_wavelengths": 0.203, "birefringence_at_589_nm": 0.295, "abbe_number": null, "onset_of_direct_absorption_at_1_per_μm_eV": 2.72, "onset_above_band_gap_eV": 0.24, "onset_of_direct_absorption_at_10_per_μm_eV": 3.0, "direct_absorption_at_589_nm_per_μm": 0, "efficiency_of_an_ideal_solar_cell_0.5_μm_thick_by_direct_absorption_percent": 8.0}, "ground_state": {"method": "r²SCAN+U", "program": "dft", "energy_above_hull_meV_per_atom": 43, "magnetic_order": "antiferromagnetic"}, "notes_on_the_results": {"notes": ["Every transition is moved up by 1.08 eV, which makes the least direct gap 2.52 eV, as in HSE06. The band gap in HSE06 is 2.49 eV, and without phonons nothing is absorbed between the two.", "The transition across r²SCAN+U's least direct gap is forbidden or nearly so: its Kane energy 2|p|²/m is under 0.01 eV. The first transition at that point whose mean Kane energy is 1 eV or more lies 1.92 eV higher.", "Some polarisation reaches 1 per μm at 2.67 eV, and at 2.78 eV all of them do, a spread of 0.11 eV. By axis, it is first reached at 2.78 eV across c and 2.68 eV along c.", "Up to 10 eV, the mean ε₂, smoothed by 0.1 eV, has peaks of 5.7 at 3.2 eV, 6.4 at 5.1 eV, 4.3 at 6.9 eV and 2.8 at 8.2 eV.", "The mean index rises by 0.2117 from 656 to 486 nm, for an Abbe number of 6.6, which doesn't count, since the crystal absorbs at or near those wavelengths.", "Sunlight (AM1.5G) offers 6.4 mA/cm² above the band gap of 2.49 eV, of which a film 500 nm thick on a mirror, with no reflection at its front, absorbs 4.0. With only the radiative loss of a perfect absorber with that gap, a film's efficiency would be 8.0%.", "The order of its spins splits polarisations that the given structure makes alike, so the spread of the onsets is unsure, and the birefringence may owe something to that order."]}, "run_times": {"this_property": ["HSE06 single point with band energies (36 atoms, 16 k-points, bands at 4 k-points, spin-polarised): 4.2 min on 16 vCPUs (Intel Xeon).", "r²SCAN+U single point with independent-particle optics (36 atoms, 128 k-points, 315 bands, k·p interpolation between the k-points, spin-polarised): 3.2 min on 16 vCPUs (AMD EPYC).", "r²SCAN+U single point with independent-particle optics (36 atoms, 128 k-points, 1 k-point for the optics, 106 empty bands, spin-polarised): 5.5 min on 16 vCPUs (Intel Xeon).", "Together these used 3.5 vCPU-hours."]}}